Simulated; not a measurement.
{"formula": "Sc2RuGeSi", "space_group": "C2/m", "property": "band gap", "method": {"name": "HSE06, without phonons or spin–orbit coupling", "program": "dft", "known_error": "In our tests HSE06 closed several narrow gaps, of up to 0.3 eV, and an optical one of 0.75 eV. A zero can also be false where the real crystal has a lower symmetry."}, "structure": {"cell": {"a": 10.114, "b": 4.068, "c": 9.608, "beta": 117.87}, "sites": [["Sc", "4i", 0.0026, 0, 0.1712], ["Sc", "4i", 0.1826, 0, 0.6138], ["Ru", "4i", 0.2677, 0, 0.1266], ["Ge", "4i", 0.4791, 0, 0.6225], ["Si", "4i", 0.3603, 0, 0.9365]], "relaxed_in": "r²SCAN", "starting_structure": "a calculated one, made by putting other elements into a structure from the Materials Project or the Crystallography Open Database and relaxing it with the learned potential PET-OMat"}, "values": {"band_gap_eV": 0.0}, "ground_state": {"method": "r²SCAN", "program": "dft", "energy_above_hull_meV_per_atom": 2, "band_gap_eV": 0.0, "magnetic_order": "none"}, "run_times": {"this_property": ["HSE06 single point with band energies (10 atoms, 100 k-points, bands at 9 k-points): 32 s on 16 vCPUs (AMD EPYC)."]}}